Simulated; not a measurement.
{"formula": "Cu10Sn3", "space_group": "P6_3/m", "property": "plasma frequency and Fermi velocity", "method": {"name": "r²SCAN", "program": "The DFT code and BoltzTraP2 26.3.1", "known_error": "In our tests on 28 metals, its plasma frequencies missed the measured ones by 13% in the median and were mostly too high, most of all in the magnets Fe and FeSn, at 1.7 and 2.6 times the measured."}, "notes": ["BoltzTraP2 interpolated the bands from 3706 irreducible k-points. The sums over the Fermi surface are at 300 K, without spin–orbit coupling. The plasma frequency is Drude's, unscreened. All electrons are taken to have one mean free path λ, which isn't calculated. Correlations that make electrons heavier are left out.", "The remaining notes are on the crystal's structure and ground state.", "A measured crystal that otherwise matches it is reported with a distortion to a lower symmetry, which the calculated one lacks.", "r²SCAN puts grey tin, the reference for Sn, about 0.1 eV per atom too far below white tin, the metal (against the real difference in Mehl et al., arXiv:2010.07168). So a metal's formation energy can be about 0.1 eV too high for each Sn atom, as our fit to measured intermetallics also finds, with a wide scatter. That changes its energy above the hull only where elemental Sn is a competing phase."], "structure": {"cell": {"a": 7.275, "c": 7.866}, "sites": [["Cu", "2b", 0, 0, 0], ["Cu", "2c", "1/3", "2/3", 0.25], ["Cu", "4f", "1/3", "2/3", 0.5768], ["Cu", "12i", 0.0277, 0.3572, 0.0837], ["Sn", "6h", 0.3173, 0.2947, 0.25]], "relaxed_in": "r²SCAN", "starting_structure": "a calculated one from the Materials Project"}, "values": {"plasma_frequency_eV": 5.92, "rms_fermi_velocity_1e5_m_per_s": 9.7, "resistivity_times_mean_free_path_1e-16_ohm_m2": 14.2, "lowest_plasma_frequency_eV": 5.62, "highest_plasma_frequency_eV": 6.06, "resistivity_times_mean_free_path_along_best_axis_1e-16_ohm_m2": 14.0, "resistivity_times_mean_free_path_along_worst_axis_1e-16_ohm_m2": 14.5}, "ground_state": {"method": "r²SCAN", "program": "dft", "energy_above_hull_meV_per_atom": 31, "magnetic_order": "none"}, "notes_on_the_results": {"notes": ["The plasma frequency is 6.06 eV in the ab plane and 5.62 along c, with a root mean square of 5.92. On their own k-mesh, these sums have 0.20 states per eV and atom at the Fermi level.", "The resistivity times λ is 14.0 × 10⁻¹⁶ Ω m² in the ab plane and 14.5 along c, with a harmonic mean of 14.2."]}, "run_times": {"this_property": ["r²SCAN single point with band energies, 24 runs (26 atoms, 180 k-points): from 20 s (bands at 36 k-points) to 1.8 min (bands at 370 k-points) on 16 vCPUs (AMD EPYC), summing to 31 min.", "BoltzTraP2, band interpolation and Boltzmann transport, 5 runs (26 atoms): from 15 s (8 bands, 36 irreducible k-points) to 20 s (8 bands, 1,260 irreducible k-points) on 4 vCPUs (Intel Xeon), summing to 90 s.", "BoltzTraP2, band interpolation and Boltzmann transport (26 atoms, 8 bands, 3,706 irreducible k-points): 67 s on 32 vCPUs (AMD EPYC).", "Together these used 8.8 vCPU-hours."]}}